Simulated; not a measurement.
{"title": "The residual resistivity of NiSi (MnP type) with Ir on sites of Ni, 12.0 for each 100 of all its sites, which is 24% of its Ni sites", "composition, at.%": {"Ni": 38.0, "Si": 50.0, "Ir": 12.0}, "the perfect crystal": "NiSi (MnP type), Pnma (62)", "series": ["The residual resistivity of NiSi (MnP type) with Ir on sites of Ni", "The residual resistivity of NiSi (MnP type) with defects, about 12 for each 100 of all the crystal's sites", "The residual resistivity of silicides with Ir on sites of the other element, about 12 for each 100 of all the crystal's sites"], "method": "The Kubo–Greenwood formula, summed by our own script on the levels and velocities of plane-wave PAW DFT in VASP 6.6.1, in r²SCAN, PBEsol and LDA, all on structures that PBEsol relaxed at 400 eV on 2×2×2 k-points. Each method has one self-consistent run on each cell, on 8 other inequivalent k-points, at 400 eV, with a Gaussian smearing of 0.1 eV and the PBE PAW datasets Si, Ni and Ir. These cells have no spin, since PBEsol, begun with parallel moments, had kept none over 0.15 μB by the end of its relaxation, though its iterations can lose weak ones. A periodic cell conducts perfectly by itself, so each one's conductivity, as a mean over directions, was summed with an added scattering rate η of 0.1 to 0.5 eV (a Lorentzian's half width), and fitted to 1/(ρ + aη) + cη. The result is the cells' mean ρ, and the extrapolation is our own. The atoms are at rest, so it leaves out phonons, as well as grain boundaries, surfaces, spin–orbit coupling and localisation beyond the cell.", "structures found by": "Three supercells of different shapes each had 96 Ni and 96 Si sites. In each, 23 random Ni atoms were replaced by Ir. Each cell was shaken and relaxed on the learned potential PET-MAD, and PBEsol then relaxed its atoms and its cell. The disorder is frozen in, and wasn't annealed. We didn't calculate whether the crystal would hold so much, or would hold it in this form, so a real film may instead have other defects, clusters or a second phase.", "our tests": "We compared about 680 of our results with about 3 defects for each 100 sites, in PBEsol, with the dilute limit by another method and program, which they needn't match exactly. In hosts with ample carriers, about 530 defects with no spin gave a median of 0.99 times that limit, with four fifths between 0.78 and 1.22 times, and all between 0.3 and 2.5. Another 70 weak scatterers, whose limit is under 5 µΩ·cm, gave 0.8 to 2.3 times, and 34 that were run with spin 0.2 to 1.9. In semimetals and other hosts with few carriers, 46 gave 0.1 to 3.3 times. That leaves out the cases that we call unresolved and ten whose guests lay in another place, and no larger amount was compared. The functionals share these errors, so their spread is no bound on them.", "lab check": "This method narrowly passed its lab check on crystals. r²SCAN (or PBEsol, for three with moments) was off by a factor of 1.32 on average, where our limit for passing is 1.35, against the measured residual resistivities of 21 crystals with 2 to 26% of vacancies or solutes. It gave 0.6 to 1.3 times the measured value, but 3.5 times for one nitride whose perfect crystal is unstable. It put in the right order all ten pairs that differ only in amount, and whose measured values differ by over 20%. None had interstitials or exchanged atoms, and none was of NiAl, TiN, Ru, Mo, Rh or Ir.", "doubts": ["Some of these results are doubtful; see the notes after them."], "results": {"r²SCAN": {"the residual resistivity, in µΩ·cm": 80.6, "the same from each cell alone, µΩ·cm": [51.4, 104, 86.9], "the same from η of 0.2 to 0.6 eV, µΩ·cm": 88.4, "the same for the perfect crystal, which should give zero, µΩ·cm": 0.9, "states at the Fermi level, per eV and atom": 0.24, "the perfect crystal's states there": 0.26}, "PBEsol": {"the residual resistivity, in µΩ·cm": 77.8, "the same from each cell alone, µΩ·cm": [50.4, 99.8, 83.3], "the same from η of 0.2 to 0.6 eV, µΩ·cm": 85.6, "the same for the perfect crystal, which should give zero, µΩ·cm": 1.0, "states at the Fermi level, per eV and atom": 0.26, "the perfect crystal's states there": 0.27}, "LDA": {"the residual resistivity, in µΩ·cm": 77.2, "the same from each cell alone, µΩ·cm": [50.1, 98.4, 83.1], "the same from η of 0.2 to 0.6 eV, µΩ·cm": 84.9, "the same for the perfect crystal, which should give zero, µΩ·cm": 0.9, "states at the Fermi level, per eV and atom": 0.26, "the perfect crystal's states there": 0.27}}, "the methods' range, as % of their mean": 4, "the resistivity over the number of defects for each 100 of all the sites, µΩ·cm": {"r²SCAN": 6.7, "PBEsol": 6.5, "LDA": 6.4}, "each element's rough share of the states at the Fermi level within the atoms' spheres, in r²SCAN, %": {"Ni": 65, "Si": 17, "Ir": 18}, "the relaxed cells, in PBEsol": {"density, g/cm³": 7.91, "the perfect crystal's density, g/cm³": 6.09, "swelling over the perfect crystal with as many sites, % by volume (unsure by 0.5 points or more)": 5.3, "the largest principal strain of any cell against the perfect crystal, at equal volumes, % (unsure by up to 2 points)": 1.9, "rms move of the atoms from their sites, Å": 0.07, "shortest and typical distance from an atom of the first element to the nearest of the second, Å": {"Ir–Ir": [2.75, 2.85], "Ir–Ni": [2.65, 2.71], "Ir–Si": [2.3, 2.35], "Ni–Ni": [2.61, 2.67], "Ni–Si": [2.2, 2.28], "Si–Si": [2.56, 2.63]}}, "the first cell": {"vectors, Å": [[-0.003, 6.603, -11.508], [-10.488, -6.612, -5.763], [-10.486, 6.614, 5.757]], "atoms, Å": [["Si", -14.77, 0.82, -5.27], ["Si", -14.07, 2.52, -2.44], ["Si", -11.42, 2.4, -0.5], ["Si", -12.16, 0.8, -3.41], ["Si", -14.84, 0.87, 0.45], ["Si", -14.04, 9.09, -8.17], ["Si", -11.46, 9.08, -6.2], ["Si", -12.13, 7.37, -9.07], ["Si", -14.77, 4.1, -11.22], ["Si", -14.02, 5.82, -8.21], ["Si", -11.42, 5.81, -6.15], ["Si", -12.11, 4.15, -9.07], ["Si", -14.84, 4.13, -5.25], ["Si", -14.09, 5.81, -2.46], ["Si", -11.46, 5.85, -0.42], ["Si", -12.22, 4.15, -3.38], ["Si", -14.77, 4.18, 0.42], ["Si", -3.59, -0.77, -2.49], ["Si", -11.39, 12.42, -6.14], ["Si", -12.11, 4.2, 2.41], ["Si", -14.77, 7.41, -5.26], ["Si", -3.53, 2.48, -8.12], ["Si", -11.42, 9.1, -0.56], ["Si", -12.16, 7.42, -3.32], ["Si", -9.56, -2.42, -5.3], ["Si", -8.81, -0.84, -2.45], ["Si", -6.23, 5.78, -11.99], ["Si", -6.91, -2.45, -3.35], ["Si", -9.51, 0.86, -11.09], ["Si", -8.82, 2.52, -8.18], ["Si", -6.2, 2.5, -6.29], ["Si", -6.93, 0.82, -9.09], ["Si", -9.57, 0.81, -5.26], ["Si", -8.84, 2.45, -2.38], ["Si", -6.21, 2.47, -0.53], ["Si", -6.92, 0.78, -3.28], ["Si", -9.55, 0.79, 0.43], ["Si", -8.87, 9.08, -8.11], ["Si", -6.22, 9.07, -6.27], ["Si", -6.96, 7.4, -9.01], ["Si", -9.5, 4.14, -11.09], ["Si", -8.87, 5.79, -8.18], ["Si", -6.21, 5.78, -6.2], ["Si", -6.98, 4.15, -9.03], ["Si", -9.56, 4.16, -5.29], ["Si", -8.79, 5.81, -2.45], ["Si", -6.16, 5.78, -0.48], ["Si", -6.94, 4.18, -3.29], ["Si", -9.58, 4.14, 0.48], ["Si", -8.83, 5.78, 3.38], ["Si", -16.71, 5.74, -12.05], ["Si", -6.92, 4.12, 2.49], ["Si", -9.58, 7.41, -5.31], ["Si", -8.86, 9.07, -2.37], ["Si", -16.68, 2.43, -6.2], ["Si", -6.88, 7.39, -3.27], ["Si", -9.55, 7.41, 0.4], ["Si", -19.24, 2.41, -2.41], ["Si", -16.66, 2.48, -0.43], ["Si", -17.37, 0.87, -3.31], ["Si", -9.56, 10.75, -5.29], ["Si", -19.3, 5.78, -8.17], ["Si", -16.68, 5.75, -6.18], ["Si", -17.47, 4.15, -9.01], ["Si", -4.3, 0.79, -5.36], ["Si", -3.55, 2.46, -2.34], ["Si", -11.41, -4.17, -6.28], ["Si", -1.65, 0.79, -3.28], ["Si", -4.34, 0.86, 0.38], ["Si", -14.07, 2.44, -13.9], ["Si", -11.37, 2.48, -12.05], ["Si", -12.14, 0.78, -14.77], ["Si", -4.31, 4.15, -11.07], ["Si", -3.53, 5.8, -8.15], ["Si", -11.44, -0.85, -12.03], ["Si", -1.66, 4.14, -9.11], ["Si", -4.3, 4.17, -5.38], ["Si", -14.09, -0.84, -8.19], ["Si", -11.45, -0.88, -6.17], ["Si", -12.2, -2.45, -9.01], ["Si", -14.81, -2.49, -5.34], ["Si", -14.11, -0.91, -2.51], ["Si", -11.41, 5.75, -11.93], ["Si", -12.17, -2.44, -3.31], ["Si", -14.79, 0.77, -11.08], ["Si", -14.03, 2.43, -8.13], ["Si", -11.45, 2.52, -6.13], ["Si", -12.2, 0.77, -9.1], ["Si", -9.49, -5.83, -5.33], ["Si", -8.76, 2.49, -13.89], ["Si", -6.23, 2.54, -11.95], ["Si", -17.42, 7.43, -9.13], ["Si", -9.48, -2.48, -11.19], ["Si", -8.76, -0.78, -8.21], ["Si", -6.17, -0.8, -6.19], ["Si", -17.37, 4.12, -3.38], ["Ni", -15.73, 0.84, -1.79], ["Ni", -13.16, 2.45, -4.64], ["Ni", -10.57, 2.47, -3.96], ["Ni", -10.52, 2.45, 1.79], ["Ni", -13.04, 7.4, -6.81], ["Ni", -15.74, 4.09, -7.46], ["Ni", -13.11, 5.72, -10.42], ["Ni", -10.52, 5.76, -9.73], ["Ni", -15.67, 4.13, -1.79], ["Ni", -13.17, 5.83, -4.63], ["Ni", -10.52, 5.81, -3.97], ["Ni", -13.12, 4.22, -1.13], ["Ni", -5.24, 4.17, -13.31], ["Ni", -13.14, 5.83, 1.08], ["Ni", -10.55, 5.78, 1.82], ["Ni", -5.23, 0.8, -7.54], ["Ni", -13.1, 9.06, -4.62], ["Ni", -10.57, 9.08, -3.96], ["Ni", -13.08, 7.39, -1.13], ["Ni", -10.44, 4.18, -13.28], ["Ni", -7.9, -0.79, -4.65], ["Ni", -5.28, -0.84, -3.99], ["Ni", -7.8, 4.15, -12.61], ["Ni", -7.94, 2.49, -10.42], ["Ni", -7.81, 0.83, -6.88], ["Ni", -10.44, 0.75, -1.81], ["Ni", -7.86, 0.77, -1.12], ["Ni", -10.48, 7.43, -7.51], ["Ni", -5.3, 2.49, 1.79], ["Ni", -7.86, 7.38, -6.85], ["Ni", -10.44, 4.16, -7.51], ["Ni", -7.94, 5.76, -10.43], ["Ni", -7.87, 4.18, -6.87], ["Ni", -7.9, 5.81, -4.66], ["Ni", -5.28, 5.74, -3.96], ["Ni", -7.83, 4.14, -1.12], ["Ni", -10.43, 10.74, -7.51], ["Ni", -15.76, -0.86, -3.99], ["Ni", -7.86, 10.75, -6.84], ["Ni", -10.45, 7.42, -1.8], ["Ni", -7.83, 7.45, -1.11], ["Ni", -10.42, 7.4, 4.0], ["Ni", -18.34, 2.48, -4.68], ["Ni", -15.78, 2.47, -3.96], ["Ni", -18.28, 0.79, -1.08], ["Ni", -10.43, 10.75, -1.84], ["Ni", -18.41, 5.77, -10.43], ["Ni", -18.29, 4.12, -6.86], ["Ni", -5.22, 0.79, -1.78], ["Ni", -2.58, 0.77, -1.11], ["Ni", -5.22, 7.44, -7.5], ["Ni", -13.07, 0.78, -12.61], ["Ni", -5.21, 4.16, -7.51], ["Ni", -2.62, 5.84, -10.38], ["Ni", -10.51, -0.84, -15.46], ["Ni", -2.56, 4.17, -6.89], ["Ni", -5.22, 4.15, -1.76], ["Ni", -13.18, -0.86, -10.46], ["Ni", -13.07, -2.45, -6.86], ["Ni", -15.7, 4.08, -13.35], ["Ni", -13.18, -0.85, -4.7], ["Ni", -10.54, -0.82, -3.95], ["Ni", -13.06, 4.15, -12.66], ["Ni", -15.67, 0.8, -7.5], ["Ni", -10.46, 2.54, -9.77], ["Ni", -13.11, 0.75, -6.84], ["Ni", -10.41, 0.79, -13.29], ["Ni", -7.85, -4.14, -4.64], ["Ni", -15.79, 2.58, 1.77], ["Ni", -7.84, 0.81, -12.61], ["Ni", -10.47, -2.5, -7.5], ["Ni", -7.86, -0.82, -10.44], ["Ni", -15.8, 5.77, -3.95], ["Ir", -13.11, 0.74, -1.16], ["Ir", -15.7, 7.48, -7.51], ["Ir", -13.12, 2.51, 1.11], ["Ir", -13.09, 4.17, -6.81], ["Ir", -13.07, 10.8, -6.84], ["Ir", -10.48, 0.87, -7.49], ["Ir", -5.28, 2.5, -9.69], ["Ir", -7.95, 2.47, -4.66], ["Ir", -5.28, 2.49, -3.97], ["Ir", -7.91, 2.46, 1.11], ["Ir", -5.29, 5.81, -9.71], ["Ir", -10.49, 4.15, -1.77], ["Ir", -7.9, 5.79, 1.11], ["Ir", -7.96, 9.06, -4.65], ["Ir", -15.76, 2.51, -9.73], ["Ir", -15.76, 5.68, -9.79], ["Ir", -2.62, 2.48, -4.67], ["Ir", -10.44, -4.1, -9.77], ["Ir", -13.17, -4.16, -4.68], ["Ir", -10.46, -4.14, -3.97], ["Ir", -10.51, -0.89, -9.78], ["Ir", -13.06, 2.49, -10.44], ["Ir", -7.82, -2.47, -6.86]]}, "notes_on_the_results": {"doubts": ["In r²SCAN, PBEsol and LDA the cells differ so much that the value is over 15% unsure."]}, "run_times": ["relaxations with the learned potential PET-MAD, and not DFT, 4 runs (192 atoms): 35 to 1,936 s each on 4 vCPUs (AMD EPYC).", "PBEsol test for moments, in VASP, 4 runs (192 atoms): 892 to 1,479 s each on 32 vCPUs (AMD EPYC, Intel Xeon).", "PBEsol relaxation, in VASP, 4 runs (192 atoms): 1,299 to 4,316 s each on 32 vCPUs (AMD EPYC).", "r²SCAN single point with optical matrix elements, in VASP, 6 runs (192 atoms): 1,381 to 2,821 s each on 32 vCPUs (AMD EPYC, Intel Xeon).", "PBEsol single point with optical matrix elements, in VASP, 6 runs (192 atoms): 1,241 to 2,240 s each on 32 vCPUs (AMD EPYC, Intel Xeon).", "LDA single point with optical matrix elements, in VASP, 6 runs (192 atoms): 884 to 2,431 s each on 32 vCPUs (AMD EPYC, Intel Xeon)."]}